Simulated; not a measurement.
{"formula": "NiAl", "space_group": "C2/m", "property": "optical response and colour of a metal", "method": {"name": "r²SCAN", "program": "dft", "known_error": "In our tests on 21 metals, its reflectance near 633 nm missed the measured one by 4 percentage points in the median, but by 19 to 28 in copper, TiN and AuAl₂, and in an earlier test by 38 in VN."}, "notes": ["The spectrum is that of independent particles, without local fields or spin–orbit coupling. The free electrons' damping isn't calculated, but taken as 0.1 eV. The transitions between bands are smeared by 0.1 eV, and their lifetimes, which would smooth peaks and dips, are left out.", "A reflectance is a flat surface's at normal incidence, and the colour is that of its mirror reflection in daylight. They and ε are means over polarisations. The film is free-standing and has that mean ε, and the sunlight is AM1.5G. The sphere is far smaller than the wavelength, and a value for a range is a mean over photon energy. The dip is the lowest clear local minimum from 390 to 750 nm, and its place is only rough.", "The lowest plasmon is taken as the first energy at which ε₁ rises through zero with an ε₂ under 2, or under 5 if that zero is sharp. The strongest peak of energy loss can lie far higher. Over 8 eV ε₁ often grazes zero, so the plasmon can be many eV wide, and another zero could have counted. Its energy hasn't been tested against measurement."], "values": {"unscreened_plasma_energy_of_free_electrons_eV": 4.95, "least_unscreened_plasma_energy_over_polarisations_eV": 3.78, "polarisation_of_plasmon_and_onset": "in the direction in which the crystal conducts best", "lowest_plasmon_eV": 18.12, "interband_onset_eV": null, "reflectance_percent": {"450 nm": 43, "550 nm": 40, "633 nm": 44, "650 nm": 46}, "permittivity_at_633_nm": {"ε1": 0.24, "ε2": 11}, "dip_in_reflectance": {"wavelength_nm": 570, "reflectance_percent": 39}, "interband_ε2": {"0.5 eV": 28, "0.75 eV": 25, "1 eV": 36, "1.25 eV": 24, "1.5 eV": 16, "2 eV": 11, "3 eV": 12, "5 eV": 11}, "colour_CIELAB": {"L*": 70, "a*": 1, "b*": -2, "C*": 2}, "sunlight_absorbed_by_an_opaque_piece_percent": 46, "daylight_through_a_10_nm_film_percent": 35, "width_of_hyperbolic_range_eV": 0.0, "absorption_of_a_small_sphere_in_water_um2_per_um3": {"400 to 700 nm": 16, "700 to 1350 nm": 7.2}, "mean_interband_ε2_from_800_to_2500_nm": 26}, "structure": {"cell": {"a": 8.707, "b": 2.832, "c": 4.058, "beta": 107.32}, "sites": [["Ni", "4i", 0.1224, 0, 0.3235], ["Al", "4i", 0.3837, 0, 0.1812]], "relaxed_in": "r²SCAN", "starting_structure": "a calculated one from the Alexandria database"}, "ground_state": {"method": "r²SCAN", "program": "dft", "energy_above_hull_meV_per_atom": 86, "magnetic_order": "none"}, "notes_on_the_results": {"notes": ["The free electrons' plasma energy is 4.95 eV (5.6 along b, 5.3 at 4° from c and 3.8 nearly perpendicular to the bc plane). The plasmon is given for light polarised in the direction in which the crystal conducts best. That polarisation's ε₁ first rises through zero at 1.97 eV, but with an ε₂ of 10 that is too damped to count as a plasmon. The lowest zero that is sharp, or has little loss, is the plasmon at 18.12 eV.", "Up to 8 eV, the mean ε₂ of the transitions between bands has local peaks of 37 at 1.0 eV, 14 at 2.5 eV and 16 at 4.4 eV. For light polarised in the direction in which the crystal conducts best, the ε₂ of the transitions between bands is already over 1 at 0.3 eV, the lowest energy that is looked at, so no onset is given. A clear window, in which it stays under 1 just above the plasmon, is looked for only where the plasmon lies under 5 eV.", "At 633 nm, by axis, ε is −1.2 + 13i at 31° from a, −0.18 + 10i along b and 2.1 + 11i at 48° from c. Depending on the polarisation, the reflectance runs from 40 to 48%, a contrast of 8 points.", "Between 0.5 and 5 eV, a small sphere of it in water absorbs with its most prominent peak at 1.96 eV, where its cross-section for each volume is 17 μm² per μm³ and ε is −0.16 + 10i for the polarisation that absorbs most. By 5 eV that cross-section has risen further, to 47. The sphere's plasmon needs ε₁ near −3.5 and a small ε₂.", "From 3.84 eV to 4.82 eV, ε₁ is negative for one polarisation and positive for another, and that is the widest of several such stretches. But to count as hyperbolic it has to be larger in size than ε₂ in both, and no such range is 0.05 eV wide. Within that stretch it comes nearest at 4.42 eV, where ε is −4.7 + 13i at 4° from c and 6.7 + 19i along b.", "The remaining notes are on the crystal's structure and ground state.", "The crystal lies 86 meV per atom above another structure of this formula, a measured one (COD 9008802) in space group Pm-3m."]}, "run_times": {"this_property": ["r²SCAN single point with independent-particle optics (4 atoms, 1,350 k-points, 675-point k-mesh for the optics, 49 bands, k·p interpolation between the k-points): 80 s on 4 vCPUs (Intel Xeon)."]}}